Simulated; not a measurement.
{"formula": "Ti3TaW", "space_group": "C2/m", "property": "orbital make-up of the electronic states", "method": {"name": "r²SCAN, with Löwdin's projections of the states", "program": "our DFT code", "known_error": "In our tests on 61 crystals, our DFT code and VASP agreed within 0.05 eV on a centre and 1 point on a share nine times in ten, but another choice of orbitals often changes a share by 10 to 60% of itself, and typically moves a centre by 0.1 eV, or by 0.3 for an early metal's d and 0.7 for a metal's p."}, "notes": ["Our DFT code projects the states on free atoms' orbitals, made orthogonal by Löwdin's method, and our own script averages over energy, so counts and shares are approximate.", "A shell's centre is the mean energy of the middle 80% of its filled states, over all its element's atoms, and its marks are the means around their 10% and 90% points. Its count includes its share of the bonds, so a formally empty shell has one too.", "Energies are from the Fermi level, and states are counted down to −17 eV. A shell may have gaps between its marks, so its centre is a mean and needn't be a level. Weight in a distant band can pull a mark far out, and the centre too.", "Densities of states are of both spins, and are converged to about 5%, except beside narrow peaks and in dips. Those at the Fermi level are averaged over about 0.1 eV, so beside a steep edge they take in its tail.", "The rest of the states lies in shells that aren't named, such as most elements' outer s, or in no orbital, as between the atoms. Most metals' empty p shells aren't projected on, so their neighbours' counts and shares take in part of that weight.", "These states are calculated without spin–orbit coupling, which would split Ta 5d and W 5d."], "structure": {"cell": {"a": 9.74, "b": 4.561, "c": 7.974, "beta": 106.95}, "sites": [["Ti", "4i", 0.1413, 0, 0.0764], ["Ti", "4i", 0.2347, 0, 0.7676], ["Ti", "4i", 0.3426, 0, 0.4554], ["Ta", "4i", 0.454, 0, 0.1573], ["W", "4i", 0.0478, 0, 0.3604]], "relaxed_in": "r²SCAN", "starting_structure": "a calculated one from the Alexandria database"}, "values": {"filled_shells": {"Ti 3d": {"electrons_per_atom": 2.9, "centre_eV": -1.39, "lower_mark_eV": -3.2, "upper_mark_eV": -0.2}, "Ta 5d": {"electrons_per_atom": 4.1, "centre_eV": -1.82, "lower_mark_eV": -3.3, "upper_mark_eV": -0.5}, "W 5d": {"electrons_per_atom": 5.2, "centre_eV": -1.91, "lower_mark_eV": -3.4, "upper_mark_eV": -0.6}}, "states_at_the_fermi_level_per_eV_per_atom": 1.19, "mean_states_per_eV_per_atom_in_ranges_from_the_fermi_level": {"−1.5 to 0 eV": 1.37, "−0.3 to 0 eV": 1.2, "0 to 0.3 eV": 1.32, "0 to 1.5 eV": 0.94}, "shares_at_the_fermi_level_percent": {"Ti 3d": 64, "Ta 5d": 13, "W 5d": 9, "the rest": 14}, "states_at_the_fermi_level_per_eV_per_atom_of_its_element": {"Ti 3d": 1.27, "Ta 5d": 0.8, "W 5d": 0.53}}, "ground_state": {"method": "r²SCAN", "program": "our DFT code", "energy_above_hull_meV_per_atom": 63, "magnetic_order": "none"}, "notes_on_the_results": {"notes": ["Within 1.5 eV of the Fermi level the density of states, per eV and atom and averaged over about 0.1 eV, is highest (1.69) at −1.25 eV. It stays above half of that from −1.68 to +0.78 eV, which reaches beyond those 1.5 eV. Within 1.5 eV of the Fermi level it is lowest (0.55) at +1.25 eV."]}, "run_times": {"this_property": ["Our DFT code, r²SCAN single point with density of states (10 atoms, 405 k-points, 2,304-point k-mesh for the density of states): 41 s on 16 vCPUs (AMD EPYC)."]}}